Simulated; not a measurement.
{"reaction": "NbF5(AsH3) → NbF5 + AsH3", "what": "Loss of AsH3 from (arsine)pentafluoroniobium as a neutral molecule, in the gas", "ligands": {"AsH3": "arsine"}, "about": "Each species is calculated as one uncharged molecule in vacuum, in its lowest form found, whatever its form in a real solid, liquid or vapour. Molecules are chosen to fill series, and some have never been made.", "series": ["Loss of L from NbF5L as a neutral molecule, in the gas"], "method": {"program": "The DFT code, in Gaussian basis sets, with all electrons and scalar relativity (X2C).", "structures": "Shapes, conformers and spins were searched with the learned potential OrbMol-v2. The lowest few of each spin were then relaxed in PBE0-D3(BJ), which also gave the harmonic vibrations. That used x2c-TZVPPall on C and H, and the energies' basis on other atoms.", "energies": "Single points on those structures, each with a search for lower electronic states, in x2c-TZVPPall (quadruple zeta from K on) with added diffuse functions, and with no counterpoise correction. Open shells are unrestricted, and so is a singlet where that lowers it. Each species has the spin that is lowest in ωB97M-V, which is the main method. ωB97M(2) is a double hybrid.", "CCSD(T)": "On restricted Hartree–Fock orbitals, in x2c-TZVPPall, plus MP2's change on going to x2c-QZVPPall with added diffuse functions. Hf to Hg instead have cc-pwCVTZ-PP and cc-pwCVQZ-PP, with core potentials. The valence is correlated, with any shells just under it, and the rest is frozen. It isn't extrapolated to a complete basis.", "thermal_terms": "An ideal gas at 1 bar, of rigid rotors with PBE0-D3(BJ)'s unscaled harmonic vibrations. The entropy of modes under about 100 cm⁻¹ is damped by Grimme's formula. Only one conformer counts, so entropies and free energies of floppy molecules are rough. All the methods share these terms, and the spin–orbit shift.", "charges_and_bond_orders": "Intrinsic charges and spin populations come from the DFT code's own form of intrinsic atomic orbitals, and bond orders are Wiberg–Mayer indices in similar orbitals.", "spin_orbit_coupling": "Its shift is that of self-consistent two-component PBE0, in a triple-zeta basis with spin–orbit core potentials on heavy atoms. A light degenerate radical has its first-order lowering instead, and a free F, Cl or Br atom has its hydride's shift plus that lowering (an atom's from the DFT code's built-in PBE atom)."}, "check_against_measurements": "This reaction counts as unchecked, as the check had too few cases like it. On 25 measured binding enthalpies of neutral ligands (mostly CO on transition metals, and amines and ethers on group 13), ωB97M-V is off by a mean of 13 kJ/mol (12%), and misses the marks that were set beforehand.", "check_of_the_search": "Of 139 random reactions that were searched again, with 2.5 times the effort and other random starts, 0 of 263 species and 2 of 32 saddles came out over 4 kJ/mol lower. The largest fall in a barrier was 41 kJ/mol (13%). The reaction enthalpies moved by a mean of 0.1 kJ/mol (0.04%). That leaves out 1 whose repeat hadn't ended.", "products_less_reactants": {"enthalpy_at_298_K_kJ_per_mol": {"ωB97M-V": 35.0, "PBE0-D3(BJ)": 35.1, "r²SCAN-D4": 33.2, "ωB97M(2)": 39.9, "CCSD(T)": 38.7}, "agreement": "The 5 values agree on its sign. They span 7 kJ/mol, or 19% of ωB97M-V's.", "its_parts_kJ_per_mol": {"ωB97M-V electronic energy": 41.5, "spin–orbit shift": 0.0, "PBE0-D3(BJ) zero-point energy": -5.9, "heating to 298 K": -0.5}, "PBE0-D3(BJ)_entropy_at_298_K_J_per_mol_K": 135, "ωB97M-V_Gibbs_energy_at_1_bar_kJ_per_mol": {"298 K": -5, "500 K": -34, "700 K": -62}, "D3(BJ)_dispersion's_part_of_PBE0's_value_kJ_per_mol": 9.6}, "the_broken_bond_in_PBE0-D3(BJ)": {"ligand": "AsH3", "distances_Å": {"Nb–As": 2.928}, "bond_order": 0.32, "relaxed_force_constant_N_per_m": 42, "ligand's_intrinsic_charge_e": 0.19, "ligand's_Bader_charge_e": 0.15, "electronic_energy_to_part_the_unrelaxed_fragments_kJ_per_mol": 71, "their_relaxation_afterwards_kJ_per_mol": {"the rest": -23, "the ligand": -6}}, "ceilings_on_the_rate": {"method": "A rough ceiling, as no path was searched: the equilibrium constant, times the rate at which the two products would rejoin if every collision of hard spheres 5 Å across did so, and at most kT/h. A barrier to rejoining, a change of spin or the need to line up makes the real rate lower, perhaps by powers of ten. It's the forward rate alone, in the high-pressure limit, so a small molecule at a reactor's pressure can be far slower, and a surface far faster. The rates aren't checked against measurements, and an error of 10 kJ/mol changes one 8-fold at 300 °C. The methods share their entropies, whose error can be tenfold too, and isn't in the spread.", "200 °C": {"log10_of_the_rate_per_s": {"ωB97M-V": 13.0, "PBE0-D3(BJ)": 13.0, "r²SCAN-D4": 13.0, "ωB97M(2)": 12.5, "CCSD(T)": 12.6}, "spread_across_methods_in_powers_of_ten": 0.5, "at the cap that kT/h sets": ["ωB97M-V", "PBE0-D3(BJ)", "r²SCAN-D4"]}, "300 °C": "In every method it's at the cap that kT/h sets, 10^13.1 per s, so the energies don't limit it.", "400 °C": "In every method it's at the cap that kT/h sets, 10^13.1 per s, so the energies don't limit it."}, "species": [{"species": "NbF5(AsH3)", "name": "(arsine)pentafluoroniobium", "formula": "H3AsF5Nb", "spin": "singlet", "starts_relaxed": {"by the learned potential": 32, "by DFT, until clearly higher": 2}, "in_PBE0-D3(BJ)": {"bonds_to_the_centre": [{"ligand": "F", "count": 4, "distances_Å": {"Nb–F": 1.865}, "bond_order": 0.8, "relaxed_force_constant_N_per_m": 404, "ligand's_intrinsic_charge_e": -0.47}, {"ligand": "F", "count": 1, "distances_Å": {"Nb–F": 1.833}, "bond_order": 0.86, "relaxed_force_constant_N_per_m": 468, "ligand's_intrinsic_charge_e": -0.42}, {"ligand": "AsH3", "count": 1, "distances_Å": {"Nb–As": 2.928}, "bond_order": 0.32, "relaxed_force_constant_N_per_m": 42, "ligand's_intrinsic_charge_e": 0.19}], "angles_degrees": {"As–Nb–F": [78, 79, 80, 179], "F–Nb–F": [88, 101, 158]}, "centre's_charge_e": {"intrinsic": 2.1, "Bader": 3.08}, "dipole_moment_D": 3.4, "highest_filled_level_eV": -9.21, "orbital_gap_eV": 6.54, "zero_point_energy_kJ_per_mol": 93.1, "entropy_at_298_K_J_per_mol_K": 432, "strongest_harmonic_infrared_bands_[cm⁻¹,km/mol]": [[235, 81], [685, 578], [715, 329], [2273, 50], [2295, 57]], "atoms_Å": "Nb 0.000 0.000 0.000; F 1.607 -0.713 -0.623; F -0.753 -1.696 -0.202; F -1.726 0.705 -0.071; F 0.308 0.026 1.807; F 0.636 1.683 -0.492; As -0.537 -0.059 -2.877; H 0.330 -0.872 -3.796; H -1.866 -0.579 -3.348; H -0.530 1.214 -3.675"}}, {"species": "NbF5", "name": "niobium pentafluoride", "formula": "F5Nb", "spin": "singlet", "starts_relaxed": {"by the learned potential": 16, "by DFT, until clearly higher": 3}, "in_PBE0-D3(BJ)": {"bonds_to_the_centre": [{"ligand": "F", "count": 2, "distances_Å": {"Nb–F": 1.863}, "bond_order": 0.81, "relaxed_force_constant_N_per_m": 434, "ligand's_intrinsic_charge_e": -0.47}, {"ligand": "F", "count": 3, "distances_Å": {"Nb–F": 1.83}, "bond_order": 0.88, "relaxed_force_constant_N_per_m": 471, "ligand's_intrinsic_charge_e": -0.42}], "angles_degrees": {"F–Nb–F": [90, 120, 180]}, "centre's_charge_e": {"intrinsic": 2.21, "Bader": 3.12}, "dipole_moment_D": 0.01, "highest_filled_level_eV": -12.27, "orbital_gap_eV": 8.92, "zero_point_energy_kJ_per_mol": 29.9, "entropy_at_298_K_J_per_mol_K": 344, "strongest_harmonic_infrared_bands_[cm⁻¹,km/mol]": [[220, 48], [253, 23], [704, 383], [741, 467]], "atoms_Å": "Nb 0.000 0.000 0.000; F -0.650 0.677 1.609; F 0.649 -0.676 -1.610; F -0.356 -1.701 0.572; F 1.631 0.759 0.338; F -1.276 0.943 -0.912"}}, {"species": "AsH3", "name": "arsine", "formula": "H3As", "smiles": "[AsH3]", "spin": "singlet"}], "run_times": ["search over shapes, conformers and spins, with the learned potential OrbMol-v2, 3 runs (4 to 10 atoms): 14 to 83 s each on 4 vCPUs (AMD EPYC).", "PBE0-D3(BJ) relaxations and vibrations, in the DFT code (10 atoms): 217 s on 8 vCPUs (AMD EPYC).", "single points in four functionals, with PBE0's charges and bond orders, in the DFT code (10 atoms): 89 s on 8 vCPUs (AMD EPYC).", "PBE0-D3(BJ) relaxations and vibrations, in the DFT code, 2 runs (4 to 6 atoms): 25 to 213 s each on 4 vCPUs (AMD EPYC).", "single points in four functionals, with PBE0's charges and bond orders, in the DFT code, 2 runs (4 to 6 atoms): 11 to 39 s each on 4 vCPUs (AMD EPYC).", "PBE0 single points without and with spin–orbit coupling, in the DFT code, 3 runs (4 to 10 atoms): 3 to 19 s each on 4 vCPUs (AMD EPYC).", "CCSD(T) in a triple-zeta basis, and MP2 in a quadruple-zeta one, in the DFT code (10 atoms): 174 s on 16 vCPUs (AMD EPYC).", "CCSD(T) in a triple-zeta basis, and MP2 in a quadruple-zeta one, in the DFT code (6 atoms): 43 s on 8 vCPUs (AMD EPYC).", "CCSD(T) in a triple-zeta basis, and MP2 in a quadruple-zeta one, in the DFT code (4 atoms): 5 s on 4 vCPUs (AMD EPYC).", "PBE0-D3(BJ) single points of the two unrelaxed fragments, in the DFT code (6 atoms): 12 s on 4 vCPUs (AMD EPYC)."]}